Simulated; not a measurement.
{"formula": "Na2Ga2As3", "space_group": "P2_1/c", "property": "relaxed structure and formation energy", "method": {"name": "r²SCAN", "program": "dft", "known_error": "On compounds other than oxides and halides in our tests, it missed measured formation enthalpies by 0.06 eV per atom and volumes by 1.6% on average. Its competing phases and elements may have used any of our builds. Put on one zero, their energies agreed within 0.13 meV per atom in nine of ten, but about one magnetic run in fifty ended in another state."}, "notes": ["A learned potential took the relaxation's first steps, and DFT finished it. No distortion of lower symmetry was looked for, except any that an order of spins or orbitals brings, so the crystal may be unstable against one.", "The hull is built from a list of measured and predicted phases of these elements, in the same method. Most of those were relaxed by a learned potential and then loosely by DFT, which in a few left the potential's cell as it was.", "A label such as Na1 counts that element's sites, in the structure's order.", "Our list of phases has no other structure of this formula, so none was compared.", "The gap in r²SCAN is typically 20 to 30% too narrow, by our tests."], "values": {"formation_energy_eV_per_atom": -0.529, "energy_above_hull_meV_per_atom": 0, "cohesive_energy_eV_per_atom": 2.88, "band_gap_eV": 1.55, "gap_is_direct": false, "least_direct_gap_eV": 1.64, "density_g_per_cm3": 4.28, "volume_Å3_per_atom": 22.76, "magnetic_order": "none", "dimensions_of_bonding": 3, "is_polar": false, "nearest_neighbours_Å": {"Ga–As": 2.43, "As–As": 2.48, "Na–As": 2.86}, "neighbours": {"Na1": "5 As at 2.86 to 3.31 Å and 1 Ga at 3.11 Å [1 more As at 3.71 Å]", "Na2": "6 As (5 at 3.00 to 3.19 and 1 at 3.62 Å), 1 Ga at 3.32 Å and 3 Na (1 at 3.63, 1 at 3.70 and 1 at 3.74 Å) [2 more Ga at 3.67 to 3.68 Å]", "Na3": "6 As at 3.00 to 3.23 Å", "Na4": "7 As (5 at 3.05 to 3.29 and 2 at 3.74 to 3.85 Å), 2 Ga at 3.09 and 3.22 Å and 3 Na (1 at 3.69, 1 at 3.70 and 1 at 3.75 Å) [1 more Ga at 3.68 Å]", "Ga1 and Ga4": "4 As at 2.47 to 2.54 Å and 1 Na at 3.09 to 3.11 Å [GaAs₄ tetrahedron, angles 97 to 123°]", "Ga2 and Ga3": "4 As at 2.43 to 2.60 Å [GaAs₄ tetrahedron, angles 95 to 117°]", "As1": "3 Ga at 2.48 Å and 3 Na (1 at 3.00, 1 at 3.19 and 1 at 3.31 Å)", "As2 and As5": "3 Ga at 2.43 to 2.60 Å and 4 Na at 2.99 to 3.26 Å", "As3": "1 As at 2.48 Å, 2 Ga at 2.52 and 2.54 Å and 4 Na at 3.05 to 3.17 Å", "As4": "2 Ga at 2.47 and 2.49 Å, 1 As at 2.48 Å and 4 Na at 2.86 to 3.62 Å", "As6": "3 Ga at 2.47 Å and 5 Na (3 at 3.01 to 3.25 and 2 at 3.74 to 3.85 Å)"}, "shortest_distances_of_other_pairs_Å": {"Ga–Ga": 3.15, "Na–Na": 3.35}, "lowest_mixture_of_other_formulas": [{"formula": "Na7Ga2As5", "space_group": "P2_1/m", "share_of_atoms": 0.5, "formation_energy_eV_per_atom": -0.573, "structure_is_by_analogy": true}, {"formula": "GaAs", "space_group": "F-43m", "share_of_atoms": 0.429, "formation_energy_eV_per_atom": -0.454, "structure_is_from": "the Materials Project"}, {"formula": "NaAs", "space_group": "P2_1/c", "share_of_atoms": 0.071, "formation_energy_eV_per_atom": -0.516, "structure_is_from": "the Materials Project"}], "energy_above_that_mixture_meV_per_atom": -11}, "measured": ["Measured at an unlisted temperature: a = 13.175 Å, b = 6.705 Å, c = 14.459 Å and β = 90.20° (Zeitschrift für Kristallographie 197, 285, 1991; COD 8104418). The relaxed volume is 0.2% smaller. In the measured cell, the relaxed fractional coordinates put every atom within 0.08 Å of its measured place.", "Measured: volume 22.81 Å³/atom (diffraction)."], "structure": {"cell": {"a": 13.189, "b": 6.716, "c": 14.389, "beta": 89.73}, "sites": [["Na", "4e", 0.0657, 0.0882, 0.0906], ["Na", "4e", 0.1526, 0.5789, 0.0218], ["Na", "4e", 0.3593, 0.0482, 0.0109], ["Na", "4e", 0.4146, 0.5429, 0.1102], ["Ga", "4e", 0.087, 0.7367, 0.2591], ["Ga", "4e", 0.1826, 0.2173, 0.3392], ["Ga", "4e", 0.3127, 0.7378, 0.3307], ["Ga", "4e", 0.4098, 0.2098, 0.2713], ["As", "4e", 0.0206, 0.0301, 0.3441], ["As", "4e", 0.16, 0.5549, 0.3974], ["As", "4e", 0.2476, 0.6645, 0.6731], ["As", "4e", 0.2503, 0.2049, 0.1788], ["As", "4e", 0.3397, 0.0497, 0.4147], ["As", "4e", 0.4685, 0.5341, 0.3306]], "relaxed_in": "r²SCAN", "before_relaxation": {"source": "a measured one from the Crystallography Open Database", "space_group": "P2_1/c", "cell": {"a": 13.175, "b": 6.705, "c": 14.459, "beta": 90.2}, "sites": [["Na", "4e", 0.0652, 0.0911, 0.0854], ["Na", "4e", 0.1536, 0.5757, 0.0231], ["Na", "4e", 0.3597, 0.0476, 0.0119], ["Na", "4e", 0.4158, 0.5454, 0.1086], ["Ga", "4e", 0.087, 0.7382, 0.2592], ["Ga", "4e", 0.182, 0.2195, 0.3381], ["Ga", "4e", 0.3136, 0.7401, 0.3299], ["Ga", "4e", 0.4092, 0.2113, 0.2708], ["As", "4e", 0.0202, 0.0329, 0.3437], ["As", "4e", 0.1604, 0.5572, 0.3968], ["As", "4e", 0.2478, 0.6617, 0.6732], ["As", "4e", 0.2492, 0.2086, 0.1784], ["As", "4e", 0.3395, 0.0519, 0.4139], ["As", "4e", 0.4693, 0.5351, 0.3305]]}}, "notes_on_the_results": {"notes": ["Its formula gives only the ratio of its atoms. Judged by their distances, some form As2 groups.", "Through its 5 to 7 As, each Na shares faces with 1 to 2 Na and 0 to 2 Ga, edges with 4 to 6 Na and 1 to 4 Ga, and corners with 1 to 8 Na and 8 to 11 Ga. Through its 4 As, each Ga shares faces with 0 to 2 Na, edges with 2 to 4 Na and 1 Ga, and corners with 8 to 11 Na and 5 Ga (Ga–As–Ga 91 to 115°).", "The formation energy is relative to bcc Na, α-Ga and black As (not its usual form).", "The relaxed crystal is itself among the listed phases, one from the Materials Project, and the Materials Project or the COD lists a sample in its space group.", "No moments survive from a start with parallel spins.", "The band gap is indirect, from Γ to the zone-boundary point k = (0, 0.5, 0). The least direct gap lies at a point near k = (0.01, 0.46, 0.03). Here k is in the reciprocal axes of the conventional cell."]}, "run_times": {"relaxation_and_ground_state": ["The learned potential PET-MAD, first guess at the structure, which DFT may not use (56 atoms): 11 s on 4 vCPUs (AMD EPYC).", "r²SCAN single point, 2 runs (56 atoms): 34 s (36 k-points) and 51 s (8 k-points, spin-polarised) on 16 vCPUs (Intel Xeon).", "r²SCAN relaxation (56 atoms, 8 k-points, 7 steps): 44 s on 16 vCPUs (Intel Xeon).", "r²SCAN single point with band energies, 4 runs (56 atoms, 8 k-points): from 36 s (bands at 15 k-points) to 64 s (bands at 14 k-points) on 16 vCPUs, summing to 3.4 min.", "Together these used 89 vCPU-minutes."]}}